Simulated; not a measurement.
{"property": "capture of carriers at a defect's level", "host": "diamond", "formula": "C", "space_group": "Fd-3m", "defect": "Al on a site of C next to Sn on a site of C", "symbol": "Al_C–Sn_C", "level": "(+1/0)", "series": ["Capture at the levels of Al_C–Sn_C in diamond", "Capture at the (+1/0) level of Al_C in diamond, alone and with a neighbouring defect", "Capture at the (+1/0) level of Sn_C in diamond, alone and with a neighbouring defect"], "method": "Every value is calculated by DFT, and not measured, in our plane-wave PAW DFT code. Each is under its method's name: the screened hybrid HSE06; DD-r²SCAN, which is r²SCAN with a share of 1/ε∞ = 0.173 of unscreened exact exchange; the middle-range hybrid HISS; or plain r²SCAN, whose gap is too narrow. The cell has 216 sites, on r²SCAN's lattice, with a shifted 2×2×2 k-mesh and smooth cutoffs centred on 390 eV (HSE06, DD-r²SCAN, HISS and r²SCAN). Each charge's start came from a search of many sites, shapes and spins in r²SCAN and HSE06, on an earlier build. HSE06 relaxed those starts. To find two states that a downhill path joins, one charge's structure is then given the other charge and relaxed. Each method relaxed both states at those spins, and followed each along the line through the minima, with closed shells kept unpolarised. Lower electronic states were searched for at both minima's structures, and not at the other points. The points take a looser SCF tolerance than the default, which moved a test's energy by under 0.2 meV. Where the carrier leaves its orbital on the defect, the difference of the two curves is extended as a straight line. Levels have Kumagai and Oba's correction (Phys. Rev. B 89, 195205), and count from that method's own band edges. Cross-sections follow Alkauskas, Yan and Van de Walle (Phys. Rev. B 90, 075202), on each method's anharmonic curves. All take HSE06's electron–phonon coupling with the bands within 26 meV of the edge, uncorrected for the cell's charge, and a point charge's Sommerfeld factor at HSE06's harmonic mean mass. That analysis is by our own code. There is no spin–orbit coupling, dispersion term, vibrational entropy or narrowing of the gap by vibrations.", "lab_check": {"result": "This kind missed most of the marks that were set before it was compared with measurements. Only its levels passed. The figures are HSE06's, mostly for Si, Ge and GaN, and no gate oxide or silicon nitride was checked.", "levels": "Passed in HSE06 and DD-r²SCAN, and missed in the other two. 55 of 57 were found, and missed by 0.13 eV on average (10% of the gap), and by up to 0.67. DD-r²SCAN's missed by 0.13, HISS's by 0.18 and r²SCAN's by 0.28. Differences within a host missed by 0.14 eV, which is 90% of their mean size, though those over 0.2 eV had the right sign in 93% of pairs. The only three in oxides (Ga₂O₃ and ZnO) were all about 0.4 eV too shallow (34 to 71% of their depth). HSE06's gaps of GaN and AlN are 8% too narrow, and the other hybrids' 5 to 16% too wide. Oxides' gaps may be further off.", "relaxation_energies": "Missed. 20 were too large by 0.17 eV on average (53% of the measured mean), as an offset and not a factor, and the other hybrids' were larger still. In GaN about 0.07 eV of that comes from how the measured ones are defined. Changes within a host were good to 28%, and those over 0.1 eV had the right sign in 96% of pairs. Ten phonon energies were 37% too low, largely as they leave out the ions beyond the cell.", "light": "Missed. All 16 energies were too low, by 0.45 eV on average (17%; DD-r²SCAN's missed by 12% and HISS's by 11%) and by up to 1.3 in ZnO, though changes over 0.2 eV within a host all had the right sign. Ten widths in GaN were within 11% on average, but their order was unreliable.", "cross_sections": "Missed badly. 30 of 44 got a value. The 16 that release under three times their relaxation energy were off by a median factor of 10, and by up to 10⁵. The other 14 were off by a median factor of about 6,000, and by up to 10¹⁰ or more, nearly all too low, as were all 7 at attractive centres.", "barriers": "Missed. The cross-sections' own had a value for only 11, which missed by 0.02 eV on average, or as much as their size. Of the 16 classical barriers on the curves, 8 were under 0.1 eV, and the rest were 0.12 to 2.3 eV. So a high barrier or a small cross-section here doesn't show that the real capture is slow."}, "known_error": "A random sample, of 69 levels of 25 defects, was repeated in HSE06 in a cell about twice as large, at one k-point. In gaps over 2 eV the levels moved by 0.3% of the gap on average, the relaxation energies by 1.5% of their mean and the barriers by 5% of theirs. In narrower gaps those were 1.3%, 7% and 27%, the last mostly in a few cases. Cross-sections typically moved under twofold, but at worst by over 10⁵ (in Ge). By the later, fuller set of those repeats, about one in nine distances between the minima, and one in seven Huang–Rhys factors, moved by 10% or more. Searching 26 crossings in all coordinates changed their barriers by about 20% of their mean, and lowered 5 by over 0.1 eV. In a small cell, VASP's HSE06 repeated 172 sums of the two relaxation energies to 0.3% of their mean in the wider gaps, and to 0.5% in the narrower. In one more it ended in another electronic state, and was 55% higher. A barrier that rests on an extended curve is rough. Searching 61 defects again, with three times the random moves, found a lower state at 7 of their 183 stable charges (4%).", "definitions": "Q is the mass-weighted distance along the straight line from the higher charge's minimum (x = 0) to the lower's (x = 1). A charge's relaxation energy is its energy at the other's structure above its own minimum. Its phonon energy is from the cell's curvature along Q about that minimum, and its Huang–Rhys factor counts the phonons in its relaxation. A barrier on the curves is the least classical energy at which the two states meet, with the carrier at its band's edge. Tunnelling or a crossing off the line can make a real activation energy far lower, and a repulsive centre's field adds to it. Marcus's is (released − λ)²/4λ, for the mean relaxation energy λ, where the two are within twofold. A capture is inverted if it releases more than the final charge's relaxation energy. Light's energies are vertical ones, between the level and that band's edge. They're given where they lie in the gap and both charges keep the carrier on the defect, and don't show that it glows. A width is at half height, for a Gaussian. It takes one vibration along the line for all those in the cell, and so is narrower than they would give wherever soft and stiff ones both take part. A cross-section is for direct capture by many phonons alone, into one final structure, and is the coefficient over √(3kT/m), with the density-of-states mass. It leaves out capture through excited or hydrogen-like states, other vibrations, Auger capture and light, so a real one can be far larger. The carrier is taken to be in its band, though many oxides trap holes by themselves. A host's atom between the sites, with an empty site beside it, has sometimes just swung aside by about 1 Å, with its bonds whole. A small v is a vacancy.", "notes_with_values_in_HSE06_unless_they_name_another_method": ["Some of these results are doubtful; see the notes after them."], "band_gap_eV": {"HSE06": 5.29, "DD-r²SCAN": 5.59, "HISS": 6.02, "r²SCAN": 4.36}, "level_above_valence_band_eV": {"HSE06": 3.31, "DD-r²SCAN": 3.34, "HISS": 3.67, "r²SCAN": 2.69}, "distance_between_the_minima_u½Å": {"HSE06": 2.08, "DD-r²SCAN": 2.06, "HISS": 2.11, "r²SCAN": 2.04}, "longest_move_of_an_atom_Å": {"HSE06": 0.34, "DD-r²SCAN": 0.33, "HISS": 0.35, "r²SCAN": 0.33}, "states": [{"charge": 1, "net_spin_μB": 0, "structure_in_HSE06": "One Al lies between the sites, with 9 C at 1.80 to 2.11 Å and 1 Sn at 2.30 Å. One Sn lies 0.35 Å from a 4-fold site of C, with 6 C at 1.95 to 2.38 Å and 1 Al at 2.30 Å. A 4-fold site of C is empty, 1.10 Å from the Al and 1.19 Å from the Sn. Those two atoms are 2.30 Å apart.", "relaxation_energy_eV": {"HSE06": 1.53, "DD-r²SCAN": 1.51, "HISS": 1.69, "r²SCAN": 1.35}, "phonon_energy_meV": {"HSE06": 77, "DD-r²SCAN": 77, "HISS": 79, "r²SCAN": 75}, "Huang_Rhys_factor": {"HSE06": 20.0, "DD-r²SCAN": 20.0, "HISS": 21.0, "r²SCAN": 18.0}}, {"charge": 0, "net_spin_μB": 1, "structure_in_HSE06": "One Al lies between the sites, with 9 C at 1.76 to 2.25 Å and 1 Sn at 2.32 Å. One Sn lies 0.32 Å from a 4-fold site of C, with 6 C at 1.95 to 2.42 Å and 1 Al at 2.32 Å. A 4-fold site of C is empty, 1.10 Å from the Al and 1.23 Å from the Sn. Those two atoms are 2.32 Å apart. Of the host's other atoms, these have drawn apart: C–C from 1.54 to 2.21 Å.", "relaxation_energy_eV": {"HSE06": 1.08, "DD-r²SCAN": 1.24, "HISS": 1.22, "r²SCAN": 1.15}, "phonon_energy_meV": {"HSE06": 69, "DD-r²SCAN": 71, "HISS": 72, "r²SCAN": 70}, "Huang_Rhys_factor": {"HSE06": 16.0, "DD-r²SCAN": 17.0, "HISS": 17.0, "r²SCAN": 16.0}}], "electron_capture": {"reaction": "Al_C–Sn_C(+1) + e⁻ → Al_C–Sn_C(0)", "centre": "attractive", "energy_released_eV": {"HSE06": 1.99, "DD-r²SCAN": 2.24, "HISS": 2.34, "r²SCAN": 1.67}, "barrier_rests_on_an_extended_curve_in": "HSE06, DD-r²SCAN, HISS and r²SCAN", "barrier_on_the_curves_eV": {"HSE06": 0.0, "DD-r²SCAN": 0.0, "HISS": 0.0, "r²SCAN": 0.01}, "Marcus's_barrier_eV": {"HSE06": 0.09, "DD-r²SCAN": 0.14, "HISS": 0.14, "r²SCAN": 0.03}, "emitted_light_eV": {"HSE06": 0.91, "DD-r²SCAN": 1.0, "HISS": 1.12, "r²SCAN": 0.52}, "absorbed_light_that_frees_the_carrier_eV": {"HSE06": 3.51, "DD-r²SCAN": 3.75, "HISS": 4.04, "r²SCAN": 3.02}, "direct_multiphonon_cross_section_at_300_K_cm²": {"HSE06": 4.1e-14, "DD-r²SCAN": 3.9e-14, "HISS": 3.9e-14, "r²SCAN": 3e-14}, "its_range_among_the_hybrids_in_decades": 0.0, "in_HSE06": {"coupling_eV_per_u½Å": 0.026, "coupling_taken_at": "Al_C–Sn_C(0)", "Sommerfeld_factor_at_300_K": 17.0, "coefficient_at_300_K_cm³_per_s": 7e-07, "cross_section_cm²": {"150 K": 8.7e-14, "450 K": 2.5e-14}, "its_activation_energy_near_300_K_eV": -0.03}}, "hole_capture": {"reaction": "Al_C–Sn_C(0) + h⁺ → Al_C–Sn_C(+1)", "centre": "neutral", "energy_released_eV": {"HSE06": 3.31, "DD-r²SCAN": 3.34, "HISS": 3.67, "r²SCAN": 2.69}, "barrier_on_the_curves_eV": {"HSE06": "not found, as the level stops moving", "DD-r²SCAN": "not found, as the level stops moving", "HISS": "not found, as the level stops moving", "r²SCAN": "not found, as the level stops moving"}, "Marcus's_barrier_eV": {"HSE06": 0.77, "DD-r²SCAN": 0.7, "HISS": 0.84, "r²SCAN": 0.42}, "emitted_light_eV": {"HSE06": 1.78, "DD-r²SCAN": 1.83, "HISS": 1.98, "r²SCAN": 1.34}, "its_width_at_0_K_eV": {"HSE06": 0.49, "DD-r²SCAN": 0.49, "HISS": 0.53, "r²SCAN": 0.44}, "absorbed_light_that_frees_the_carrier_eV": {"HSE06": 4.39, "DD-r²SCAN": 4.58, "HISS": 4.9, "r²SCAN": 3.84}, "no_cross_section": "The curves give none."}, "agreement_between_methods": {"the_level_lies": {"in the gap's upper half": "HSE06, DD-r²SCAN, HISS and r²SCAN"}, "the_electron's_capture_is": {"inverted": "HSE06, DD-r²SCAN, HISS and r²SCAN"}, "the_hole's_capture_is": {"inverted": "HSE06, DD-r²SCAN, HISS and r²SCAN"}, "range_of_λ_among_the_hybrids_as_percent_of_its_mean": 11}, "atoms_in_HSE06": {"orbital_that_takes_the_carrier": "By Löwdin's projections at x = 0.5 and one k-point, which can make like atoms differ, it has 30% on C3 (mostly p), 30% on C5 (mostly p) and 8% on Sn1 (mostly s), and 4% on the half of the atoms that is furthest from the defect.", "bonds_and_near_distances_that_change_most_Å_from_+1_to_0": ["C5–C3 1.615 → 2.215", "C3–Sn1 2.376 → 2.124", "C10–Al1 2.113 → 2.248", "C11–C5 1.620 → 1.529", "C12–C5 1.620 → 1.529", "C6–Al1 1.859 → 1.940"], "columns": "atom | place at x = 0, in Å from the defect's middle | move to x = 1, in Å | moments at x = 0 and 1, in μB", "nearest_atoms": ["Al1 | 0.65 -0.65 0.65 | 0.06 0.15 0.06 | 0.00 0.05", "Sn1 | -0.67 0.67 -0.67 | -0.01 0.05 -0.01 | 0.00 0.04", "C1 | 0.98 -0.98 -1.08 | 0.01 -0.01 0.05 | 0.00 0.00", "C2 | -1.08 -0.98 0.98 | 0.05 -0.01 0.01 | 0.00 0.00", "C3 | 0.98 1.09 0.98 | -0.21 0.17 -0.21 | 0.00 0.29", "C4 | -0.06 -1.87 1.87 | 0.03 -0.01 -0.01 | 0.00 0.01", "C5 | 1.87 0.06 1.87 | 0.11 -0.23 0.11 | 0.00 0.27", "C6 | 1.87 -1.87 -0.06 | -0.01 -0.01 0.03 | 0.00 0.01", "C7 | -1.90 1.90 0.21 | -0.03 0.03 -0.01 | 0.00 0.01", "C8 | 0.21 1.90 -1.90 | -0.01 0.03 -0.03 | 0.00 0.01", "C9 | -1.90 -0.21 -1.90 | 0.01 0.00 0.01 | 0.00 0.00", "C10 | 0.90 -2.74 0.90 | 0.01 0.00 0.01 | 0.00 0.00", "C11 | 0.90 -0.90 2.74 | 0.04 -0.06 0.03 | 0.00 0.02", "C12 | 2.74 -0.90 0.90 | 0.03 -0.06 0.04 | 0.00 0.02"]}, "curves_in_HSE06": {"columns": "x | Q in u½Å | the cell's energy in eV above its own minimum, of Al_C–Sn_C(+1) | of Al_C–Sn_C(0). Brackets mark a point that the curve leaves out, as one charge's electrons are changing their state there or before it, and a dash one that wasn't obtained.", "points": ["-0.66 | -1.36 | 2.673 | (3.335)", "-0.53 | -1.09 | 1.460 | (2.213)", "-0.38 | -0.79 | 0.641 | (1.494)", "-0.26 | -0.53 | 0.254 | (1.188)", "0.00 | 0.00 | 0.000 | (1.081)", "0.25 | 0.52 | 0.148 | (1.126)", "0.50 | 1.04 | 0.493 | 0.607", "0.75 | 1.56 | 0.958 | 0.157", "1.00 | 2.08 | 1.525 | 0.000", "1.24 | 2.58 | 2.164 | 0.140", "1.49 | 3.10 | 2.980 | 0.598", "1.75 | 3.65 | 4.007 | 1.400", "2.03 | 4.22 | 5.335 | 2.604"]}, "host_crystal": {"primitive_cell_Å": ["0.0000 1.7799 -1.7799", "-1.7799 -1.7799 0.0000", "0.0000 1.7799 1.7799"], "supercell_matrix": [[-3, 0, 3], [-3, 0, -3], [-3, -6, -3]], "nearest_image_Å": 10.7, "means_over_directions_in_r²SCAN": {"optical_permittivity": 5.78, "static_permittivity": 5.78}, "masses_of_one_band_and_valley_in_HSE06": {"electron": {"density_of_states": 0.48, "harmonic_mean": 0.37}, "hole": {"density_of_states": 0.61, "harmonic_mean": 0.33}}}, "notes_on_the_results": {"notes_with_values_in_HSE06_unless_they_name_another_method": ["In Al_C–Sn_C(+1), Al has left its site.", "In Al_C–Sn_C(0), Al has left its site.", "In HSE06, DD-r²SCAN, HISS and r²SCAN the level stops moving along the line before it reaches the valence band. An excited state, which an extended curve may follow, or other motions could still take it there, so this doesn't show that holes are captured slowly.", "In HSE06, DD-r²SCAN, HISS and r²SCAN the carrier changes its orbital on the defect between the minima. The curves keep to one orbital, so barriers beyond that change are less sure."]}, "run_times": ["HSE06 relaxation and search for lower electronic states in our DFT code, 3 runs (216 atoms): 21 to 24 s each on one H100.", "HSE06 in our DFT code: both charges' relaxations, the points of both curves, and the searches for lower electronic states (216 atoms): 234 s on one H100.", "HSE06 relaxation of the perfect supercell, and band edges in the primitive cell, in our DFT code (216 atoms): 9 s on one H200.", "HSE06 electron–phonon couplings with the band edges in our DFT code (216 atoms): 68 s on one H100.", "DD-r²SCAN in our DFT code: both charges' relaxations, the points of both curves, and the searches for lower electronic states (216 atoms): 243 s on one H100.", "DD-r²SCAN relaxation of the perfect supercell, and band edges in the primitive cell, in our DFT code (216 atoms): 15 s on one H200.", "HISS in our DFT code: both charges' relaxations, the points of both curves, and the searches for lower electronic states (216 atoms): 236 s on one H100.", "HISS relaxation of the perfect supercell, and band edges in the primitive cell, in our DFT code (216 atoms): 27 s on one H200.", "r²SCAN in our DFT code: both charges' relaxations, the points of both curves, and the searches for lower electronic states (216 atoms): 1,506 s on 32 vCPUs (Intel Xeon Platinum 8488C).", "r²SCAN relaxation of the perfect supercell, and band edges in the primitive cell, in our DFT code (216 atoms): 27 s on 32 vCPUs (Intel Xeon)."]}